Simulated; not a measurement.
{"formula": "LaTe", "space_group": "Fm-3m", "property": "the elastic constants, and the bulk, shear and Young's moduli", "method": {"name": "small strains, starting from the crystal as relaxed in optB88-vdW", "program": "VASP 6.6.1", "run_in": "optB88-vdW", "as_run": ["VASP strained the relaxed crystal, in optB88-vdW."], "in_general": "The cell is strained slightly along each independent direction, its atoms are relaxed, and the elastic constants are read from the stresses, in the ground state's own method and magnetic order. The moduli are Hill's means for a dense polycrystal at 0 K. They say how a perfect crystal gives at first, and nothing of when it yields or breaks. Our DFT code, VASP or ABINIT gives the forces and stresses, and our own scripts fit the constants to them. Outside our DFT code they also relax the atoms, and they correct VASP's stress for its cutoff."}, "notes": ["VASP strained the relaxed crystal, in optB88-vdW."], "caution": "Some of these results are doubtful; see the notes after them.", "structure": {"cell": {"a": 6.482}, "sites": [["La", "4a", 0, 0, 0], ["Te", "4b", 0.5, 0.5, 0.5]], "relaxed_in": "optB88-vdW", "starting_structure": "a measured one from the Crystallography Open Database"}, "values": {"bulk_modulus_in_GPa": 57, "shear_modulus_in_GPa": 22, "Young's_modulus_in_GPa": 59}, "notes_on_the_results": {"notes": ["Elastic constants in GPa (atoms relaxed under strains of about 2%): C₁₁ = 148, C₁₂ = 12.2, C₄₄ = 8.2.", "A polycrystal, by Hill's mean: bulk modulus 57.4 GPa, shear modulus 22.3 GPa, Young's modulus 59.2 GPa, Poisson's ratio 0.33. The crystal is so anisotropic that the mean is only a rough guide, since Reuss's and Voigt's bounds put the shear modulus between 12.6 and 32.0 GPa."]}, "run_times": {"this_calculation": ["The learned potential PET-OMat, finite-difference Hessian to precondition DFT's relaxation, 2 runs (2 atoms): 1 s each on 4 vCPUs (AMD EPYC).", "VASP, optB88-vdW relaxation in a fixed cell for the elastic constants, 2 runs (2 atoms, 18×18×18 k-mesh, 1 step): 89 s to 1.7 min each on 16 vCPUs (AMD EPYC).", "Together these used 51 vCPU-minutes."]}}